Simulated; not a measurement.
{"formula": "Sr2Pt2Sn", "space_group": "C2/c", "property": "relaxed structure and formation energy", "method": {"name": "r²SCAN", "program": "our DFT code", "known_error": "On alloys and other crystals with few anions or none in our tests, it missed measured formation enthalpies by 0.05 eV per atom and volumes by 1.5% on average. Its competing phases and elements may have used any of our builds. Put on one zero, their energies agreed within 0.13 meV per atom in nine of ten, but about one magnetic run in fifty ended in another state."}, "notes": ["A learned potential took the relaxation's first steps, and DFT finished it. No distortion of lower symmetry was looked for, except any that an order of spins or orbitals brings, so the crystal may be unstable against one.", "The values with spin–orbit coupling rest on a further run, with no atom moved. All the others leave it out. In our tests on six compounds, our DFT code and VASP differed by 0.01 eV per atom on average in the coupling's effect on the formation energy.", "The hull is built from a list of measured and predicted phases of these elements, in the same method. Most of those were relaxed by a learned potential and then loosely by DFT, which in a few left the potential's cell as it was.", "In our tests the cohesive energies of 22 transition metals missed by 0.4 eV per atom on average, and a compound carries its elements' errors in proportion.", "The states at the Fermi level are averaged over about 0.1 eV.", "The formation energy is relative to fcc Sr (ferromagnetic in r²SCAN, unlike the real metal; the moments lower that metal by about 8 meV per Sr atom), fcc Pt and grey Sn.", "Our list of phases has no other structure of this formula, so none was compared.", "r²SCAN puts grey tin, the reference for Sn, about 0.1 eV per atom too far below white tin, the metal (against the real difference in Mehl et al., arXiv:2010.07168). So a metal's formation energy can be about 0.1 eV too high for each Sn atom, as our fit to measured intermetallics also finds, with a wide scatter. That changes its energy above the hull only where elemental Sn is a competing phase."], "values": {"formation_energy_eV_per_atom": -0.956, "energy_above_hull_meV_per_atom": 0, "cohesive_energy_eV_per_atom": 4.6, "band_gap_eV": 0.0, "states_at_fermi_level_per_eV_per_atom": 0.52, "unenhanced_sommerfeld_coefficient_mJ_per_K2_per_mol_of_atoms": 1.22, "density_g_per_cm3": 9.06, "volume_Å3_per_atom": 25.07, "magnetic_order": "none", "formation_energy_with_spin_orbit_eV_per_atom": -0.923, "band_gap_with_spin_orbit_eV": 0.0, "states_at_fermi_level_with_spin_orbit_per_eV_per_atom": 0.5, "dimensions_of_bonding": 3, "is_polar": false, "nearest_neighbours_Å": {"Pt–Pt": 2.72, "Pt–Sn": 2.73, "Sr–Pt": 3.18}, "neighbours": {"Sr": "6 Pt at 3.18 to 3.29 Å, 4 Sn (2 at 3.49, 1 at 3.60 and 1 at 3.64 Å) and 5 Sr (2 at 3.81, 2 at 3.82 and 1 at 3.85 Å)", "Pt": "2 Pt at 2.72 and 3.18 Å, 2 Sn at 2.73 and 2.77 Å and 6 Sr at 3.18 to 3.29 Å", "Sn": "4 Pt (2 at 2.73 and 2 at 2.77 Å) and 8 Sr (4 at 3.49, 2 at 3.60 and 2 at 3.64 Å) [distorted icosahedron]"}, "lowest_mixture_of_other_formulas": [{"formula": "Sr3Pt2Sn2", "space_group": "Pbcm", "share_of_atoms": 0.467, "formation_energy_eV_per_atom": -0.925, "structure_is_from": "Alexandria"}, {"formula": "Sr2Pt3", "space_group": "Cmce", "share_of_atoms": 0.333, "formation_energy_eV_per_atom": -0.945, "structure_is_from": "OQMD"}, {"formula": "SrPtSn", "space_group": "Pnma", "share_of_atoms": 0.2, "formation_energy_eV_per_atom": -0.934, "structure_is_from": "the Materials Project"}], "energy_above_that_mixture_meV_per_atom": -22}, "structure": {"cell": {"a": 10.184, "b": 5.981, "c": 8.441, "beta": 102.8}, "sites": [["Sr", "8f", 0.1491, 0.1386, 0.1481], ["Pt", "8f", 0.1344, 0.3652, 0.4985], ["Sn", "4e", 0, 0.6283, 0.25]], "relaxed_in": "r²SCAN", "before_relaxation": {"source": "a calculated one, made by putting other elements into a structure from the Materials Project or the Crystallography Open Database and relaxing it with the learned potential PET-OMat", "space_group": "C2/c", "cell": {"a": 10.176, "b": 6.059, "c": 8.531, "beta": 102.72}, "sites": [["Sr", "8f", 0.149, 0.1372, 0.149], ["Pt", "8f", 0.1335, 0.3667, 0.4984], ["Sn", "4e", 0, 0.6291, 0.25]]}}, "notes_on_the_results": {"notes": ["The relaxed crystal is itself among the listed phases, one from OQMD.", "No lower state came from starting with parallel or opposed spins."]}, "run_times": {"relaxation_and_ground_state": ["The learned potential PET-MAD, first guess at the structure, which DFT may not use (10 atoms): 15 s on 4 vCPUs (AMD EPYC).", "Our DFT code, r²SCAN single point, 3 runs (10 atoms): from 12 s (147 k-points, light settings) to 19 s (144 k-points, light settings) on 4 vCPUs (AMD EPYC), summing to 49 s.", "Our DFT code, r²SCAN single point, 9 runs: from 9 s to 14 s (both of those: 10 atoms, 147 k-points, spin-polarised, light settings) on 16 vCPUs (AMD EPYC), summing to 98 s.", "Our DFT code, r²SCAN relaxation (10 atoms, 192 k-points, 6 steps): 15 s on 16 vCPUs (AMD EPYC).", "Our DFT code, r²SCAN single point with band energies (10 atoms, 192 k-points, bands at 252 k-points): 20 s on 16 vCPUs (AMD EPYC).", "Our DFT code, r²SCAN single point with density of states (10 atoms, 75 k-points, 600-point k-mesh for the density of states): 22 s on 16 vCPUs (AMD EPYC).", "Our DFT code, r²SCAN+SOC single point with density of states (10 atoms, 75 k-points, 600-point k-mesh for the density of states): 45 s on 16 vCPUs (AMD EPYC).", "Together these used 58 vCPU-minutes."]}}